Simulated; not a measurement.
{"formula": "Ta4Nb5Rh2", "space_group": "C2/m", "property": "electric field gradients and quadrupole couplings", "method": {"name": "r²SCAN", "program": "dft", "known_error": "In our tests on 74 crystals, 83 quadrupole couplings of various elements lay typically 10% from the measured ones, and within 25% four times in five, though small ones can be far off."}, "notes": ["The gradients are for atoms at rest. Vzz is the tensor's principal value of largest size. A coupling is the size of eQVzz/h, for the isotope's tabulated quadrupole moment Q (Stone, IAEA, INDC(NDS)-0833, 2021). A site's number counts its element's sites in the structure's order.", "Spin–orbit coupling is left out, which can move the gradients at and beside Ta. In our tests it moved some heavy elements' by next to nothing, and Bi's in Bi₂Se₃ by over half."], "caution": "Some of these results are doubtful; see the notes after them.", "structure": {"cell": {"a": 16.416, "b": 3.304, "c": 7.214, "beta": 104.95}, "sites": [["Ta", "4i", 0.182, 0, 0.9052], ["Ta", "4i", 0.4554, 0, 0.2799], ["Nb", "2a", 0, 0, 0], ["Nb", "4i", 0.2731, 0, 0.367], ["Nb", "4i", 0.3669, 0, 0.8214], ["Rh", "4i", 0.0888, 0, 0.4557]], "relaxed_in": "r²SCAN", "starting_structure": "a calculated one from the Alexandria database"}, "values": {"sites": {"Ta1": {"Vzz_1e21_V_per_m2": 11.1, "asymmetry": 0.22, "isotope": "181Ta", "quadrupole_coupling_size_MHz": 851, "highest_NQR_line_MHz": 181}, "Ta2": {"Vzz_1e21_V_per_m2": 3.29, "asymmetry": 0.18, "isotope": "181Ta", "quadrupole_coupling_size_MHz": 252, "highest_NQR_line_MHz": 53.9}, "Nb1": {"Vzz_1e21_V_per_m2": 10.3, "asymmetry": 0.1, "Vzz_axis": "at 47° to its shortest bond (to Nb)", "isotope": "93Nb", "quadrupole_coupling_size_MHz": 79.6, "highest_NQR_line_MHz": 13.3}, "Nb2": {"Vzz_1e21_V_per_m2": 4.33, "asymmetry": 0.06, "Vzz_axis": "at 54° to its shortest bond (to Nb)", "isotope": "93Nb", "quadrupole_coupling_size_MHz": 33.5, "highest_NQR_line_MHz": 5.59}, "Nb3": {"Vzz_1e21_V_per_m2": 2.04, "asymmetry": 0.61, "Vzz_axis": "at 46° to its shortest bond (to Nb)", "isotope": "93Nb", "quadrupole_coupling_size_MHz": 15.8, "highest_NQR_line_MHz": 2.55}, "Rh": {"Vzz_1e21_V_per_m2": -6.92, "asymmetry": 0.68}}}, "ground_state": {"method": "r²SCAN", "program": "dft", "energy_above_hull_meV_per_atom": 32, "magnetic_order": "none"}, "notes_on_the_results": {"notes": ["By Löwdin's projections, Nb1's d orbitals hold 4.47 electrons, and dxy + dx²−y² − (dxz + dyz)/2 − dz² is 0.00, with z along the axis of Vzz; Nb2's d orbitals hold 4.33 electrons, and dxy + dx²−y² − (dxz + dyz)/2 − dz² is +0.02, with z along the axis of Vzz; Nb3's d orbitals hold 4.29 electrons, and dxy + dx²−y² − (dxz + dyz)/2 − dz² is −0.01, with z along the axis of Vzz. These counts move charge from anions to cations, so they compare only between sites with like neighbours, and to about 0.03 electron. A positive imbalance makes Vzz more positive, but uneven p orbitals, which aren't counted, often outweigh it.", "At Ta1, Ta2 and Rh, a coarser mesh of k-points may change the gradient by up to a quarter, or by 0.04 × 10²¹ V/m² where it is small."]}, "run_times": {"this_property": ["r²SCAN single point with electric field gradients, 2 runs (11 atoms): 14 s (525 k-points) and 21 s (1,125 k-points) on 16 vCPUs (AMD EPYC).", "r²SCAN single point (11 atoms, 525 k-points): 23 s on 16 vCPUs (Intel Xeon).", "Together these used 15 vCPU-minutes."]}}